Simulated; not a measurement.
{"formula": "CuFeAu2O6", "space_group": "C2/c", "property": "band gap and magnetic moments under pressure", "method": {"name": "r²SCAN+U (U = 2.5 eV on Fe), from cells of slightly less and more volume with the shape and atoms relaxed, at 0 K", "program": "dft", "known_error": "In our tests of r²SCAN on nine mostly stiff crystals without moments, the gap's dE/d ln V was on average 1.0 eV from the measured one and its dE/dP 7 meV per GPa, though a soft crystal's error per GPa can be many times that, and those tests say nothing of a magnet's slopes."}, "notes": ["The slopes leave out spin–orbit coupling, which can change them.", "The remaining notes are on the crystal's structure and ground state.", "r²SCAN binds monovalent Cu in oxides too weakly against divalent Cu and the metal, by about 0.1 eV for each Cu atom in our test against measurement. So it makes Cu₂O unstable against CuO and Cu, though the real one is stable.", "r²SCAN+U can choose the wrong magnetic order, or give one to a crystal that really has none."], "caution": "Some of these results are doubtful; see the notes after them.", "structure": {"cell": {"a": 9.845, "b": 9.441, "c": 4.98, "beta": 90.26}, "sites": [["Cu", "4e", 0, 0.0912, 0.25], ["Fe", "4e", 0, 0.5963, 0.25], ["Au", "8f", 0.2486, 0.1516, 0.7658], ["O", "8f", 0.1091, 0.0524, 0.5596], ["O", "8f", 0.1074, 0.2487, 1.0023], ["O", "8f", 0.11, 0.444, 0.4434]], "relaxed_in": "r²SCAN+U (U = 2.5 eV on Fe)", "starting_structure": "a calculated one from the Alexandria database"}, "values": {"gap_slope_with_pressure_meV_per_GPa": 3.7, "gap_slope_with_log_volume_eV": -0.5, "least_direct_gap_slope_with_log_volume_eV": -0.65, "log_moment_slope_with_log_volume": 0.1, "hydrostatic_bulk_modulus_GPa": 134}, "ground_state": {"method": "r²SCAN+U", "program": "dft", "energy_above_hull_meV_per_atom": 104, "band_gap_eV": 0.19, "band_gap_with_spin_orbit_eV": 0.18, "magnetic_order": "antiferromagnetic"}, "notes_on_the_results": {"notes": ["With 1% less and more volume (steps of 0.01 in ln V), and the shape and atoms relaxed, in the same magnetic order, the pressure changes by +1.39 and −1.29 GPa, which is a bulk modulus of 134 GPa. Each 1% of volume changes a by 0.15%, b by 0.63% and c by 0.22%, and the angles too.", "The r²SCAN+U gap changes by +5 meV when squeezed and by −5 meV when stretched, so dE/d ln V is −0.50 eV and dE/dP is 3.7 meV per GPa.", "The least direct gap changes by +7 meV when squeezed and by −6 meV when stretched, so its dE/d ln V is −0.65 eV and its dE/dP is 4.8 meV per GPa.", "The integral of the spin density's size, which is 0.59 μB per atom, changes by −0.10% when squeezed and by +0.10% when stretched, so d ln m/d ln V is 0.10.", "A slope of under 1 eV in the volume is within the method's error, so even its sign is unsure.", "The remaining notes are on the crystal's structure and ground state.", "The crystal has moments on Cu, which has no U, and in our tests on such compounds so narrow a gap in r²SCAN+U was typically a seventh of HSE06's."]}, "run_times": {"this_property": ["r²SCAN+U relaxation in a fixed cell, 7 runs (20 atoms, 160 k-points, spin-polarised): from 57 s (1 step) to 2.2 min (4 steps) on 16 vCPUs (Intel Xeon), summing to 11 min.", "r²SCAN+U single point with band energies, 3 runs (20 atoms, 160 k-points, bands at 155 k-points, spin-polarised): 75 s to 1.9 min each on 16 vCPUs (Intel Xeon), summing to 4.7 min.", "Together these used 4.2 vCPU-hours."]}}